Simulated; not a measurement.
{"formula": "Ni3InSnSe2", "space_group": "R-3m", "property": "electric field gradients and quadrupole couplings", "method": {"name": "r²SCAN", "program": "our DFT code", "known_error": "In our tests on 74 crystals, 83 quadrupole couplings of various elements lay typically 10% from the measured ones, and within 25% four times in five, though small ones can be far off."}, "notes": ["The gradients are for atoms at rest. Vzz is the tensor's principal value of largest size. A coupling is the size of eQVzz/h, for the isotope's tabulated quadrupole moment Q (Stone, IAEA, INDC(NDS)-0833, 2021).", "Spin–orbit coupling is left out, which can move the gradients at and beside In and Sn. In our tests it moved some heavy elements' by next to nothing, and Bi's in Bi₂Se₃ by over half.", "The gradient at Ni is less sure than the known error says. In our repeats of gradients over 0.3 × 10²¹ V/m² that passed our other checks, our DFT code's and VASP's sizes differed by over a quarter at 17 of 48 sites of Ni and 12 of 44 of Ir, against 4% of all others."], "caution": "Some of these results are doubtful; see the notes after them.", "structure": {"cell": {"a": 5.442, "c": 13.991}, "sites": [["Ni", "9d", 0.5, 0, 0.5], ["In", "3a", 0, 0, 0], ["Sn", "3b", 0, 0, 0.5], ["Se", "6c", 0, 0, 0.2849]], "relaxed_in": "r²SCAN", "starting_structure": "a calculated one, made by putting other elements into a structure from the Materials Project or the Crystallography Open Database and relaxing it with the learned potential PET-OMat"}, "values": {"sites": {"Ni": {"Vzz_1e21_V_per_m2": 2.22, "asymmetry": 0.47, "isotope": "61Ni", "quadrupole_coupling_size_MHz": 8.71, "highest_NQR_line_MHz": 4.51}, "In": {"Vzz_1e21_V_per_m2": -21.0, "asymmetry": 0.0, "Vzz_axis": "along c", "isotope": "115In", "quadrupole_coupling_size_MHz": 392, "highest_NQR_line_MHz": 65.3}, "Sn": {"Vzz_1e21_V_per_m2": 36.5, "asymmetry": 0.0}, "Se": {"Vzz_1e21_V_per_m2": -0.46, "asymmetry": 0.0}}}, "ground_state": {"method": "r²SCAN", "program": "our DFT code", "energy_above_hull_meV_per_atom": 64, "magnetic_order": "none"}, "notes_on_the_results": {"notes": ["By Löwdin's projections, In's p orbital along the axis of Vzz holds 0.89 electrons, and the two across it 0.54 each on average. These counts move charge from anions to cations, so they compare only between sites with like neighbours, and to about 0.03 electron. In our tests such counts followed large changes of a gradient, but not always those of about 10%.", "At Ni, Sn and Se, a coarser mesh of k-points may change the gradient by up to a quarter, or by 0.04 × 10²¹ V/m² where it is small."]}, "run_times": {"this_property": ["Our DFT code, r²SCAN single point with electric field gradients (7 atoms, 15×15×15 k-mesh): 17 s on 16 vCPUs (AMD EPYC).", "Our DFT code, r²SCAN single point with electric field gradients (7 atoms, 12×12×12 k-mesh): 28 s on 4 vCPUs (AMD EPYC).", "Our DFT code, r²SCAN single point (7 atoms, 9×9×9 k-mesh): 23 s on 4 vCPUs (AMD EPYC).", "Together these used 7.9 vCPU-minutes."]}}